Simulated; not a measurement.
{"fragment": "cyclo[CCHCHCHCH]", "formula": "C5H4", "face": "C54-TiSi₂(111)", "about": "Part of a network of reactions for the thermal atomic layer deposition of TiSi2 on itself. The slab was cut from the crystal at rev-vdW-DF2's lattice (a = 4.805, b = 8.267, c = 8.541 Å), and is 6.9 Å thick, with its lowest 42% of atoms held and Si outermost. In rev-vdW-DF2 it had the lowest surface energy of 26 endings of 9 low-index faces that aren't polar, each in its smallest cell, at chemical potentials midway between those of the film's equilibria with its two neighbouring solids. In rev-vdW-DF2's tests of this slab with Cl, CO and an adatom, a finer k-mesh than the energies' moved an energy of adsorption by up to 0.01 eV (1.1%), a wider cell (where the site was the same) by 0.006 eV (0.5%), and more held layers by 0.04 eV (3.5%), where the percentages are of those energies' mean size. The film is taken to be this form of the crystal, though it may grow in another, or be amorphous.", "method": "Plane-wave PAW DFT. rev-vdW-DF2 made the structures and vibrations, from starts that learned potentials proposed, and r²SCAN+rVV10, optB88-vdW and RPBE are single points on those structures. optB88-vdW is close kin to rev-vdW-DF2, so their agreement shows little, and RPBE has no dispersion, so it binds large fragments too weakly. A star marks what is adsorbed. Each fragment is alone in its cell on a clean face, where a film that grows is crowded and rough. Energies are electronic, with no zero-point energy unless they say so. The slab is Ti24Si48, with its lowest 30 atoms held, in a cell of 1.36 nm² by 22.5 Å, with a dipole correction. Its k-mesh is 2×2 shifted for structures and 3×3 for energies, which are extrapolated from a Gaussian smearing of 0.2 eV. Each energy had a search for lower electronic states. rev-vdW-DF2's also tested for a magnet, and the other methods have spin only where it found one. Free molecules and solids were relaxed in rev-vdW-DF2 too, in cells and meshes of their own, and each method has one cutoff for them and the slab. Atoms count as bonded within 1.22 times the sum of their covalent radii plus 0.1 Å, and hollows of different stacking aren't told apart. Wavenumbers are with the slab held still, so by the reduced mass the stretch of a bond to one of its atoms is too low, by up to about half where that atom is much the lighter.", "search": "The learned potential PET-MAD relaxed 112 starts, which were made by docking it at random sites. It then tried 96 changes to the lowest. Another learned potential relaxed 144 more starts. DFT relaxed 5 of the proposed structures.", "known_errors": ["Against 9 binding energies of H, O and small molecules on Ru, Rh and Ir, derived from measurements, the mean absolute error was 0.33 eV (29% of the mean size) in rev-vdW-DF2, 0.49 (43%) in r²SCAN+rVV10, 0.33 (29%) in optB88-vdW and 0.29 (25%) in RPBE. In rev-vdW-DF2, all of them were too strong. RPBE's error is mostly that of NH₃ and two alkanes, which it binds too weakly or not at all. In rev-vdW-DF2, 7 differences between them of over 0.2 eV (0.61 on average) were 25% off, and 100% had the right sign. So rev-vdW-DF2 missed our pass mark (0.2 eV and 25%, with differences under 50% off and 85% right in sign). Trends between faces are barely tested. No measured case had a halogen, a precursor or a large ligand, or was on Mo or a compound.", "A random 75 early fragments were searched again, about three times as hard and from another seed. In rev-vdW-DF2 that found a state over 0.1 eV lower (3% of a mean formation energy) in 6 of them, by at most 0.8 eV. The larger ones among them had had about 50 to 65 starts on PET-MAD, where later ones have 112."], "first_starts_that_became_something_else_on_PET-MAD": {"cyclo[CCCHCHCH]* + H*": 1, "cyclo[CCHCCHCH]* + H*": 1}, "formation_energy_eV": {"reaction": "5 CH4(g) → cyclo[CCHCHCHCH]* + 8 H2(g)", "rev-vdW-DF2": 5.61, "r²SCAN+rVV10": 6.45, "optB88-vdW": 5.58, "RPBE": 7.21, "range": "1.63 eV, 26% of their mean size (0.87 eV without RPBE)", "signs": "agree"}, "in_rev-vdW-DF2": {"bonded": "C to 1 Si and 1 Ti; C to 1 Ti (×4)", "bonds_to_the_slab_Å": {"C1–Si(s)": [1.83], "C1–Ti(s)": [2.31], "C2–Ti(s)": [2.4], "C4–Ti(s)": [2.49], "C6–Ti(s)": [2.46], "C8–Ti(s)": [2.35]}, "own_bonds_Å": {"C1–C2": 1.44, "C2–H3": 1.09, "C2–C4": 1.41, "C4–H5": 1.09, "C4–C6": 1.42, "C6–H7": 1.09, "C1–C8": 1.44, "C6–C8": 1.42, "C8–H9": 1.09}, "bader_charge_e": -1.17, "bader_charges_e": {"C1": -0.88, "C2": -0.14, "H3": 0.06, "C4": -0.11, "H5": 0.06, "C6": -0.13, "H7": 0.06, "C8": -0.15, "H9": 0.06}, "work_function_eV": {"clean": 4.68, "with_it": 4.34}, "d_band_centre_of_the_bonded_atoms_when_clean_eV": 1.13, "largest_move_of_a_slab_atom_Å": 1.14, "wavenumbers_cm-1": "99 173 203 266 295 348 580 617 793 810 829 853 870 894 1014 1031 1050 1147 1174 1289 1348 1398 1402 3114 3121 3129 3137", "poses_and_their_eV_above_it_on_the_structures_mesh": [["C to 1 Si and 1 Ti; C to 1 Ti (×4)", 0.0], ["C to 1 Si and 1 Ti; C to 1 Ti", 0.09], ["C to 1 Si and 1 Ti; C to 1 Si", 0.1], ["C to 1 Si and 1 Ti; C to 1 Ti (×4)", 0.23], ["C to 1 Si and 1 Ti; C to 1 Ti (×4)", 0.26]], "structure_Å": "C1 0.00 0.00 1.41; C2 -0.74 1.22 1.61; H3 -1.81 1.34 1.46; C4 0.16 2.23 1.99; H5 -0.10 3.26 2.21; C6 1.47 1.67 2.05; H7 2.37 2.18 2.37; C8 1.38 0.30 1.70; H9 2.18 -0.44 1.77; Ti(s) 0.73 1.39 -0.28; Si(s) -0.61 -1.28 0.24"}, "notes_on_the_results": {"doubts": ["It moves an atom of the slab by 1.14 Å, so it doesn't simply lie on the face as that was cut."]}, "run_times": ["a search for a fragment's poses with the learned potential PET-MAD (81 atoms): 680 s on 16 vCPUs (AMD EPYC).", "relaxations with a learned potential, and not DFT (81 atoms): 13 s on one shared H100.", "rev-vdW-DF2 relaxation of a slab, 6 runs (72 to 81 atoms): 25 to 152 s each on 16 vCPUs (AMD EPYC).", "rev-vdW-DF2 single point on a slab, with a search for lower electronic states, 4 runs (72 to 81 atoms): 15 to 359 s each on 16 vCPUs (AMD EPYC).", "r²SCAN+rVV10 single point on a slab, with a search for lower electronic states, 2 runs (72 to 81 atoms): 68 to 135 s each on 16 vCPUs (AMD EPYC).", "optB88-vdW single point on a slab, with a search for lower electronic states, 2 runs (72 to 81 atoms): 23 to 53 s each on 16 vCPUs (AMD EPYC).", "RPBE single point on a slab, with a search for lower electronic states, 2 runs (72 to 81 atoms): 29 to 31 s each on 16 vCPUs (AMD EPYC).", "rev-vdW-DF2 force constants of an adsorbate by finite differences in the DFT code, 2 runs (81 atoms): 478 to 529 s each on 16 vCPUs (AMD EPYC)."]}